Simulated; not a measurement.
{"formula": "LaMnO3", "space_group": "C2/c", "property": "orbital make-up of the electronic states", "method": {"name": "r²SCAN+U (U = 1.7 eV on Mn), with Löwdin's projections of the states", "program": "our DFT code", "known_error": "In our tests on eleven compounds of Cr to Ni, VASP's U, which acts on other orbitals than our DFT code's, gave the d states 1 to 9 points more of the valence edge, in one made the lowest empty state another band's, and moved the d states' centre up by up to 0.4 eV and the anion's p down by up to 0.6 in the five where those were compared, while another choice of orbitals often changes a share by 10 to 60% of itself."}, "notes": ["Our DFT code projects the states on free atoms' orbitals, made orthogonal by Löwdin's method, and our own script averages over energy, so counts and shares are approximate.", "A shell's centre is the mean energy of the middle 80% of its filled states, over all its element's atoms, and its marks are the means around their 10% and 90% points. Its count includes its share of the bonds, so a formally empty shell has one too.", "What a shell has below the lowest energy that is counted, as in the 2s bands of N, O and F, is left out, so its count can be short.", "Energies are from the Fermi level, and states are counted down to −12 eV. A shell may have gaps between its marks, so its centre is a mean and needn't be a level. Weight in a distant band can pull a mark far out, and the centre too.", "The U lowers the filled states of the shell that it acts on and raises the empty ones, so these figures depend on its size.", "Densities of states are of both spins, and are converged to about 5%, except beside narrow peaks and in dips. Those at the Fermi level are averaged over about 0.1 eV, so beside a steep edge they take in its tail.", "The rest of the states lies in shells that aren't named, such as most elements' outer s, or in no orbital, as between the atoms. Most metals' empty p shells aren't projected on, so their neighbours' counts and shares take in part of that weight.", "The d shell of La is wide enough to take in part of the neighbours' states, so its weight in the filled states and at the Fermi level can be too high.", "The f shell of La is empty in the free atom, so its count is mixed in from other states, and its weight in the filled states and at the Fermi level depends much on the projection.", "The remaining notes are on the crystal's structure and ground state.", "r²SCAN+U can choose the wrong magnetic order, or give one to a crystal that really has none."], "caution": "The crystal's structure or ground state is in some doubt; see the notes after the results.", "structure": {"cell": {"a": 9.54, "b": 5.587, "c": 5.522, "beta": 124.75}, "sites": [["La", "4e", 0, 0.2429, 0.25], ["Mn", "4c", 0.25, 0.25, 0], ["O", "4e", 0, 0.672, 0.25], ["O", "8f", 0.2072, 0.0016, 0.697]], "relaxed_in": "r²SCAN+U (U = 1.7 eV on Mn)", "starting_structure": "a calculated one from the Open Quantum Materials Database"}, "values": {"filled_shells": {"La 5d": {"electrons_per_atom": 1.1, "centre_eV": -4.63, "lower_mark_eV": -6.4, "upper_mark_eV": -2.7}, "La 4f": {"electrons_per_atom": 0.2, "centre_eV": -3.75, "lower_mark_eV": -5.9, "upper_mark_eV": -2.6}, "Mn 3d": {"electrons_per_atom": 4.9, "centre_eV": -4.5, "lower_mark_eV": -6.6, "upper_mark_eV": -1.6}, "O 2p": {"electrons_per_atom": 4.9, "centre_eV": -4.26, "lower_mark_eV": -6.4, "upper_mark_eV": -2.5}}, "states_at_the_fermi_level_per_eV_per_atom": 0.052, "mean_states_per_eV_per_atom_in_ranges_from_the_fermi_level": {"−1.5 to 0 eV": 0.12, "−0.3 to 0 eV": 0.092, "0 to 0.3 eV": 0.067, "0 to 1.5 eV": 0.11}, "shares_at_the_fermi_level_percent": {"Mn 3d": 49, "O 2p": 42, "La 4f": 1, "La 5d": 1, "the rest": 6}, "states_at_the_fermi_level_per_eV_per_atom_of_its_element": {"La 5d": 0.003, "La 4f": 0.003, "Mn 3d": 0.13, "O 2p": 0.037}}, "ground_state": {"method": "r²SCAN+U", "program": "our DFT code", "energy_above_hull_meV_per_atom": 0, "magnetic_order": "ferromagnetic"}, "notes_on_the_results": {"notes": ["Within 1.5 eV of the Fermi level the density of states, per eV and atom and averaged over about 0.1 eV, is highest (0.17) at +0.45 eV. It stays above half of that from +0.23 to +0.72 eV.", "The remaining notes are on the crystal's structure and ground state.", "The electrons with a U may settle in several states, and this is the lowest that a search found in this cell.", "The crystal comes out as a metal with its U, which suits insulators: a U favours moments, and an order of charges or orbitals that would open a gap can be missed.", "r²SCAN+U can leave a compound of trivalent Mn without a gap, and in another magnetic order, where the real one is an insulating antiferromagnet.", "The search for its ground state included starts in which octahedra of Mn had been given a Jahn–Teller distortion, and the lowest state came from those. Other distortions weren't searched for, so the crystal may be unstable against one.", "Its competing phases had fewer starts in their searches, so one with Mn may have a lower state too, which would raise the energy above the hull."]}, "run_times": {"this_property": ["Our DFT code, r²SCAN+U single point with density of states (10 atoms, 8×8×8 k-mesh, 15×15×15 k-mesh for the density of states, spin-polarised): 2.8 min on 16 vCPUs (Intel Xeon)."]}}